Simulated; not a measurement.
{"material": "amorphous Hf₅₀Ti₂₂Zr₁₈Si₁₀ oxide", "family": "amorphous high-κ oxides", "design": {"base": "Hf", "second": "Zr", "second_percent": 18, "third": "Si", "third_percent": 10, "fourth": "Ti", "fourth_percent": 22, "nitrogen": 0}, "nominal_atomic_percent": {"Hf": 16.67, "O": 66.67, "Si": 3.33, "Ti": 7.33, "Zr": 6.0}, "method": "One cell of this glass, which learned potentials quenched from the melt and DFT then relaxed. One cell's values scatter about the glass's. Springs kept the hot anions from pairing. So fast a quench leaves more disorder than a real glass has, and the composition may really crystallise or unmix. VASP then calculated the cells in r²SCAN+rVV10 at one k-point, without spin. A cell counts as relaxed if no force is over 0.15 eV/Å. A learned potential proposes how the ions follow a strain or a field, and directions in which it slides are pinned. That can leave one cell's modulus a fifth too high. The moduli are Voigt's averages, an upper bound. Neighbours are counted within 1.32 times the cation's usual distance to its three nearest anions, and their means are over the cations. The mean bond length averages each kind of bond's median. The formation energy is from the elements' crystals and molecules, whose runs had their own cutoff and k-meshes, with no correction. The electrons' responses are plain r²SCAN's. The spectrum is of independent electrons on a finer mesh, with the empty bands raised by HSE06's shift. Tauc's line is fitted where α is 30,000 to 200,000 per cm, and no gap is given where it ends well below the cells' lowest transitions. The index is at 633 nm, from ε∞ in a finite field, with that spectrum's dispersion.", "check_against_measurements": {"summary": "Against measurements on dense films and bulk glasses of oxides and oxynitrides, this method's mean error, and its root-mean-square error in a change, were: density 1% low and 5% (45 cases); Young's modulus 18% low and 21% (29 cases); index 1% high and 3% (34 cases); dielectric constant κ 3% low and 37% (76 cases); Tauc gap 13% low and 23% (31 cases, and 1 with no value). Over amorphous materials of all sorts, they were 1% high and 2% for 50 bond lengths, and 1% high and 13% for 53 coordination numbers. No formation energy or thermal conductivity was compared.", "properties": {"density": {"bar": "met", "least_change_taken_as_resolved": "12%"}, "Young's modulus": {"bar": "missed, with an error in a change of 21% (23% among films), against a bar of 11% and 64% for predicting no change", "least_change_taken_as_resolved": "26%"}, "refractive index": {"bar": "missed, with an error in a change of 4.1% among films, against a bar of 3.5% and 19% for predicting no change", "least_change_taken_as_resolved": "7%"}, "dielectric constant κ": {"bar": "missed, with an error in a change of 37% (45% among films), against a bar of 15% and 90% for predicting no change", "least_change_taken_as_resolved": "57%"}, "Tauc gap": {"bar": "missed, with an error in a change of 23%, against a bar of 9% and 39% for predicting no change", "least_change_taken_as_resolved": "26%"}, "mean bond length": {"bar": "missed, with an error in a change of 2.7% among films, against a bar of 2% and 22% for predicting no change", "least_change_taken_as_resolved": "4%"}, "mean coordination number": {"bar": "missed, with an error in a change of 13% (15% among films), against a bar of 10% and 69% for predicting no change", "least_change_taken_as_resolved": "17%"}}}, "atoms_in_the_cell": {"Hf": 17, "O": 68, "Si": 3, "Ti": 8, "Zr": 6}, "density_g_per_cm3": 6.843, "youngs_modulus_gpa": 114.166, "mean_coordination": 6.0, "mean_bond_length_angstrom": 2.047, "formation_energy_ev_per_atom": -3.517, "bulk_modulus_gpa": 105.007, "shear_modulus_gpa": 43.284, "failures": [], "structure_from_the_learned_potential": {"cubic_cell_side_angstrom": 10.77, "positions_angstrom": {"Hf": [[2.056, 4.972, 1.188], [1.679, 6.579, 6.518], [6.894, 8.753, 4.564], [7.495, 0.716, 6.888], [10.498, 8.915, 5.654], [2.335, 2.925, 7.49], [8.248, 6.62, 6.552], [4.685, 3.929, 9.981], [7.862, 5.109, 3.154], [9.706, 2.079, 1.479], [10.18, 6.562, 9.149], [10.605, 7.358, 1.222], [3.643, 9.09, 1.046], [0.891, 10.026, 10.221], [6.35, 3.79, 6.475], [4.36, 1.769, 1.623], [3.132, 4.667, 4.59]], "O": [[6.85, 2.527, 7.987], [6.106, 5.914, 6.697], [1.979, 8.771, 6.341], [4.156, 3.256, 8.281], [9.55, 10.538, 6.48], [1.29, 9.216, 1.399], [1.265, 2.692, 9.211], [0.676, 4.974, 5.526], [7.9, 0.837, 0.684], [6.562, 6.742, 3.824], [0.77, 1.368, 2.439], [3.631, 7.054, 7.841], [3.336, 0.165, 1.703], [5.687, 2.324, 0.031], [9.064, 0.623, 2.869], [1.417, 6.671, 8.528], [9.037, 6.47, 0.139], [5.877, 7.61, 9.055], [9.292, 2.853, 10.338], [7.075, 8.328, 6.703], [6.943, 0.104, 8.805], [5.119, 7.477, 0.842], [9.529, 8.988, 1.997], [8.259, 6.685, 8.552], [2.63, 4.776, 6.814], [9.077, 1.243, 8.375], [0.467, 3.598, 0.734], [10.278, 2.983, 4.092], [7.291, 10.65, 5.002], [2.713, 10.618, 9.65], [2.224, 2.699, 5.316], [10.481, 0.421, 0.454], [4.643, 3.735, 5.325], [3.102, 6.622, 5.032], [5.124, 10.105, 0.098], [6.364, 4.879, 9.702], [0.798, 6.023, 0.013], [3.333, 5.57, 10.191], [10.572, 8.388, 10.054], [1.505, 4.324, 3.173], [3.287, 2.484, 3.232], [6.785, 9.398, 2.636], [7.089, 3.808, 4.516], [10.391, 4.571, 8.758], [9.615, 6.015, 2.526], [3.476, 10.445, 4.656], [5.653, 1.52, 3.186], [1.317, 6.557, 2.37], [10.272, 7.257, 7.041], [4.822, 9.527, 7.924], [5.94, 1.705, 5.871], [0.619, 7.337, 4.687], [6.646, 5.605, 1.589], [3.396, 3.385, 0.751], [0.256, 2.132, 6.851], [4.972, 8.422, 5.441], [0.679, 10.575, 8.166], [9.147, 5.502, 4.844], [2.767, 8.157, 10.195], [8.799, 8.162, 4.944], [8.481, 2.109, 5.788], [0.524, 9.985, 4.151], [3.889, 8.232, 2.921], [7.486, 8.827, 10.715], [8.253, 4.553, 6.929], [3.902, 5.372, 2.676], [3.249, 1.149, 6.93], [8.223, 3.186, 2.342]], "Si": [[10.347, 0.796, 7.504], [0.018, 3.477, 9.884], [2.852, 6.839, 9.279]], "Ti": [[5.402, 7.547, 7.251], [5.209, 6.627, 2.427], [3.362, 8.638, 4.662], [0.09, 10.33, 2.484], [1.236, 2.553, 3.732], [6.026, 9.468, 9.515], [7.961, 9.865, 1.394], [0.168, 5.815, 3.851]], "Zr": [[2.962, 10.166, 7.75], [4.147, 1.566, 4.908], [9.793, 3.699, 5.992], [7.075, 6.589, 10.441], [7.539, 1.787, 3.912], [7.499, 1.934, 9.786]]}}, "structure_relaxed_by_dft": {"cubic_cell_side_angstrom": 10.762, "positions_angstrom": {"Hf": [[2.075, 4.966, 1.188], [1.662, 6.577, 6.509], [6.88, 8.746, 4.557], [7.501, 0.712, 6.888], [10.481, 8.9, 5.657], [2.346, 2.938, 7.461], [8.225, 6.605, 6.549], [4.686, 3.915, 9.949], [7.847, 5.093, 3.168], [9.701, 2.096, 1.518], [10.17, 6.561, 9.138], [10.6, 7.351, 1.224], [3.641, 9.094, 1.034], [0.876, 10.03, 10.227], [6.283, 3.795, 6.528], [4.353, 1.763, 1.604], [3.121, 4.677, 4.583]], "O": [[6.855, 2.495, 7.977], [6.077, 5.919, 6.698], [1.955, 8.766, 6.349], [4.229, 3.326, 8.178], [9.549, 10.528, 6.491], [1.284, 9.208, 1.398], [1.308, 2.732, 9.203], [0.68, 4.962, 5.508], [7.885, 0.845, 0.702], [6.561, 6.733, 3.823], [0.779, 1.351, 2.451], [3.611, 7.07, 7.834], [3.321, 0.159, 1.707], [5.665, 2.303, 0.003], [9.06, 0.621, 2.874], [1.408, 6.642, 8.519], [9.038, 6.467, 0.14], [5.867, 7.602, 9.048], [9.302, 2.844, 10.356], [7.055, 8.32, 6.703], [6.979, 0.088, 8.805], [5.134, 7.483, 0.833], [9.518, 8.979, 1.994], [8.238, 6.676, 8.547], [2.636, 4.788, 6.782], [9.09, 1.266, 8.376], [0.483, 3.587, 0.748], [10.273, 3.017, 4.026], [7.277, 10.634, 5.003], [2.728, 10.559, 9.663], [2.232, 2.699, 5.311], [10.459, 0.43, 0.476], [4.636, 3.729, 5.289], [3.084, 6.639, 5.014], [5.135, 10.11, 0.096], [6.374, 4.853, 9.703], [0.803, 6.008, 0.017], [3.34, 5.545, 10.166], [10.578, 8.378, 10.046], [1.522, 4.32, 3.165], [3.27, 2.472, 3.217], [6.775, 9.386, 2.629], [7.084, 3.805, 4.555], [10.363, 4.563, 8.764], [9.59, 6.017, 2.533], [3.466, 10.443, 4.681], [5.63, 1.517, 3.182], [1.312, 6.553, 2.379], [10.25, 7.244, 7.041], [4.83, 9.533, 7.918], [5.966, 1.716, 5.846], [0.601, 7.325, 4.69], [6.643, 5.597, 1.591], [3.394, 3.376, 0.737], [0.272, 2.149, 6.841], [4.964, 8.415, 5.426], [0.696, 10.597, 8.174], [9.134, 5.492, 4.852], [2.762, 8.113, 10.221], [8.775, 8.152, 4.957], [8.524, 2.068, 5.766], [0.518, 9.973, 4.16], [3.899, 8.243, 2.913], [7.491, 8.815, 10.709], [8.214, 4.535, 6.928], [3.886, 5.383, 2.652], [3.261, 1.165, 6.949], [8.186, 3.186, 2.348]], "Si": [[10.35, 0.812, 7.498], [0.029, 3.476, 9.889], [2.84, 6.822, 9.273]], "Ti": [[5.383, 7.559, 7.242], [5.215, 6.621, 2.411], [3.352, 8.631, 4.646], [0.085, 10.322, 2.49], [1.254, 2.544, 3.724], [6.04, 9.459, 9.512], [7.958, 9.867, 1.396], [0.168, 5.802, 3.842]], "Zr": [[2.961, 10.157, 7.74], [4.156, 1.572, 4.898], [9.748, 3.688, 5.963], [7.078, 6.582, 10.43], [7.509, 1.787, 3.926], [7.508, 1.929, 9.787]]}}, "run_times": ["melt and quench on the learned potential PET-MAD-S 1.6 (with VASP's single points, to correct its pressure), 6 runs (99 to 102 atoms): 3,058 to 5,900 s each on 4 vCPUs (Intel Xeon).", "r²SCAN+rVV10 relaxation in VASP, 6 runs (99 to 102 atoms): 454 to 7,724 s each on 16 vCPUs (AMD EPYC).", "r²SCAN response to a field in VASP, 4 runs (99 to 102 atoms): 1,240 to 2,937 s each on 16 vCPUs (AMD EPYC, Intel Xeon).", "r²SCAN+rVV10 force constants in VASP, 4 runs (99 to 102 atoms): 754 to 1,431 s each on 16 vCPUs (AMD EPYC, Intel Xeon).", "r²SCAN+rVV10 elastic constants in VASP, 6 runs (99 to 102 atoms): 1,137 to 3,306 s each on 16 vCPUs (AMD EPYC, Intel Xeon).", "HSE06 levels in VASP, 4 runs (99 to 102 atoms): 237 to 288 s each on 16 vCPUs (AMD EPYC, Intel Xeon).", "r²SCAN optical spectrum in VASP, 4 runs (99 to 102 atoms): 855 to 1,489 s each on 16 vCPUs (AMD EPYC)."]}